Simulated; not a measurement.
{"formula": "InAlAs2", "space_group": "I-42d", "property": "Seebeck coefficient against doping and temperature", "of": {"carriers": "electrons"}, "method": {"name": "Boltzmann equation at a constant relaxation time, on r²SCAN's bands with spin–orbit coupling and without rVV10", "program": "The DFT code and BoltzTraP2 26.3.1"}, "notes": ["BoltzTraP2 interpolated the bands from 170 k-points that symmetry leaves distinct, and misses further points near the edges by about 1 meV.", "Each mass is that of one parabolic band with as many electrons and the same conductivity or Seebeck coefficient.", "The values without an axis are for grains of all orientations side by side.", "While one sign of carrier conducts, the coefficient depends on how the relaxation time changes with energy, and not on its length. The second set of values has scattering in proportion to the density of states, which in doped crystals missed measurements by more, nearly always falling short, and sometimes had the wrong sign.", "Doping only moves the Fermi level in the static crystal's bands, which is crude at 10²¹ per cm³. Phonon drag and polarons are left out, and whether the crystal can be so doped or so heated isn't calculated.", "The remaining notes are on the crystal's structure and ground state.", "The gap in r²SCAN+rVV10 is typically 20 to 30% too narrow, by our tests."], "caution": "Some of these results are doubtful; see the notes after them.", "values": {"net_doping_per_cm3": [1e+18, 1e+19, 1e+20, 1e+21], "seebeck_coefficient_microvolt_per_K": {"300 K": [-191, -61, -56, null], "600 K": [-281, -119, -108, null], "900 K": [-359, -193, -160, null]}, "seebeck_coefficient_with_scattering_by_density_of_states_microvolt_per_K": {"300 K": [-142, -28, 71, null], "600 K": [-220, -63, 48, null], "900 K": [-276, -101, 21, null]}, "seebeck_coefficient_by_axis_microvolt_per_K": {"a": {"300 K": [-191, -61, -59, null], "600 K": [-281, -120, -112, null], "900 K": [-362, -197, -166, null]}, "c": {"300 K": [-191, -60, -46, null], "600 K": [-280, -117, -98, null], "900 K": [-354, -186, -147, null]}}, "conductivity_over_relaxation_time_1e18_per_ohm_m_s": {"300 K": [0.29, 2.5, 14, null], "600 K": [0.26, 2.3, 13, null], "900 K": [0.23, 2.0, 12, null]}, "conductivity_over_relaxation_time_by_axis_1e18_per_ohm_m_s": {"a": {"300 K": [0.29, 2.5, 15, null], "600 K": [0.27, 2.3, 14, null], "900 K": [0.23, 2.1, 13, null]}, "c": {"300 K": [0.29, 2.4, 12, null], "600 K": [0.26, 2.3, 12, null], "900 K": [0.22, 1.9, 11, null]}}, "undoped_seebeck_coefficient_microvolt_per_K": {"900 K": -482}, "undoped_seebeck_coefficient_with_scattering_by_density_of_states_microvolt_per_K": {"900 K": -700}, "undoped_seebeck_coefficient_by_axis_microvolt_per_K": {"a": {"900 K": -490}, "c": {"900 K": -465}}, "undoped_conductivity_over_relaxation_time_1e18_per_ohm_m_s": {"900 K": 0.0017}, "undoped_conductivity_over_relaxation_time_by_axis_1e18_per_ohm_m_s": {"a": {"900 K": 0.0017}, "c": {"900 K": 0.0017}}, "undoped_carriers_of_each_sign_per_cm3": {"900 K": 6300000000000000.0}, "fermi_level_above_the_conduction_band_bottom_eV": {"300 K": [0.02, 0.17, 0.5, null], "600 K": [-0.03, 0.15, 0.45, null], "900 K": [-0.11, 0.1, 0.39, null]}, "conductivity_mass_in_electron_masses": {"300 K": [0.097, 0.11, 0.2, null], "600 K": [0.11, 0.12, 0.21, null], "900 K": [0.12, 0.14, 0.23, null]}, "seebeck_mass_in_electron_masses": {"300 K": [0.089, 0.096, 0.41, null], "600 K": [0.094, 0.1, 0.43, null], "900 K": [0.12, 0.14, 0.48, null]}, "highest_power_factor_over_relaxation_time_1e10_W_per_m_K2_s": {"300 K": 4.4, "600 K": 26, "900 K": 63}, "doping_at_that_power_factor_per_cm3": {"300 K": 1e+20, "600 K": 2e+20, "900 K": 3e+20}, "seebeck_coefficient_at_that_power_factor_microvolt_per_K": {"300 K": -56, "600 K": -118, "900 K": -158}, "with_a_coefficient_of_at_least_100_microvolt_per_K": {"highest_power_factor_over_relaxation_time_1e10_W_per_m_K2_s": {"300 K": 1.2}, "doping_at_that_power_factor_per_cm3": {"300 K": 2e+18}, "seebeck_coefficient_at_that_power_factor_microvolt_per_K": {"300 K": -135}}, "gap_of_these_bands_eV": 1.28}, "structure": {"cell": {"a": 5.871, "c": 11.689}, "sites": [["In", "4a", 0, 0, 0], ["Al", "4b", 0, 0, 0.5], ["As", "8d", 0.2761, 0.25, 0.125]], "relaxed_in": "r²SCAN+rVV10", "starting_structure": "a calculated one from the Alexandria database"}, "ground_state": {"method": "r²SCAN+rVV10", "program": "dft", "energy_above_hull_meV_per_atom": 0, "magnetic_order": "none"}, "notes_on_the_results": {"notes": ["The bands have a gap of 1.28 eV, against a gap of 1.37 eV without spin–orbit coupling.", "Within 0.3 eV of their bottom, the conduction bands have minima at Γ (one valley).", "The undoped values hang on the gap, and the coefficient above all on the assumption that electrons and holes have the same relaxation time. At 900 K they hold only for a perfect crystal, since a real one's defects can outnumber so few carriers. At 300 and 600 K the gap is too wide for the sums to give them.", "A null Seebeck coefficient at one doping is where the Fermi level would lie over 0.5 eV beyond the gap, which wasn't calculated.", "The highest power factor is sought among the dopings of 10¹⁷ to 10²¹ per cm³ that give the coefficient the carriers' own sign, and leave the Fermi level within 0.5 eV of the gap. At 300, 600 and 900 K it is still rising at one of those limits. At 300 K its coefficient is under 100 μV/K in size, so the carriers' own conduction of heat would leave a poor thermoelectric.", "The remaining notes are on the crystal's structure and ground state.", "An estimate puts this formula's other structure higher. It rests on a stored DFT result in the DFT code's r²SCAN, shifted by a fit to the scale of the DFT code's r²SCAN+rVV10. Only the shift depends on a structure that a learned potential relaxed."], "on_the_method": {"known_error": "In our only tests with gaps over 1 eV in r²SCAN, on three oxides and TiCoSb, whose gaps reach 2.2 eV, it fell short of all 14 measured coefficients, typically by a third."}}, "run_times": {"this_property": ["r²SCAN single point, 2 runs (8 atoms): 7 s (75 k-points) and 9 s (200 k-points) on 4 vCPUs (AMD EPYC).", "r²SCAN single point with band energies, 2 runs (8 atoms, 75 k-points): 9 s (bands at 13 k-points) and 12 s (bands at 49 k-points) on 4 vCPUs (AMD EPYC).", "r²SCAN+SOC single point with band energies, 4 runs (8 atoms, 75 k-points): from 10 s (bands at 16 k-points) to 26 s (bands at 102 k-points) on 16 vCPUs (AMD EPYC), summing to 68 s.", "BoltzTraP2, band interpolation and Boltzmann transport (8 atoms, 16 bands, 170 irreducible k-points): 8 s on 4 vCPUs (AMD EPYC).", "BoltzTraP2, band interpolation and search for valleys (8 atoms, 16 bands, 170 irreducible k-points): 7 s on 4 vCPUs (AMD EPYC).", "Together these used 22 vCPU-minutes."]}}